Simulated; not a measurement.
{"formula": "TiNiP", "space_group": "P2_1/m", "property": "optical response and colour of a metal", "method": {"name": "r²SCAN", "program": "dft", "known_error": "In our tests on 21 metals, its reflectance near 633 nm missed the measured one by 4 percentage points in the median, but by 19 to 28 in copper, TiN and AuAl₂, and in an earlier test by 38 in VN."}, "notes": ["The spectrum is that of independent particles, without local fields or spin–orbit coupling. The free electrons' damping isn't calculated, but taken as 0.1 eV. The transitions between bands are smeared by 0.1 eV, and their lifetimes, which would smooth peaks and dips, are left out.", "A reflectance is a flat surface's at normal incidence, and the colour is that of its mirror reflection in daylight. They and ε are means over polarisations. The film is free-standing and has that mean ε, and the sunlight is AM1.5G. The sphere is far smaller than the wavelength, and a value for a range is a mean over photon energy.", "The lowest plasmon is taken as the first energy at which ε₁ rises through zero with an ε₂ under 2, or under 5 if that zero is sharp. The strongest peak of energy loss can lie far higher. Over 8 eV ε₁ often grazes zero, so the plasmon can be many eV wide, and another zero could have counted. Its energy hasn't been tested against measurement."], "caution": "The crystal's structure or ground state is in some doubt; see the notes after the results.", "values": {"unscreened_plasma_energy_of_free_electrons_eV": 1.74, "least_unscreened_plasma_energy_over_polarisations_eV": 1.61, "polarisation_of_plasmon_and_onset": "in the direction in which the crystal conducts best", "lowest_plasmon_eV": 20.87, "interband_onset_eV": null, "reflectance_percent": {"450 nm": 49, "550 nm": 51, "633 nm": 52, "650 nm": 51}, "permittivity_at_633_nm": {"ε1": 7.8, "ε2": 23}, "interband_ε2": {"0.5 eV": 52, "0.75 eV": 36, "1 eV": 28, "1.25 eV": 23, "1.5 eV": 23, "2 eV": 23, "3 eV": 15, "5 eV": 8.1}, "colour_CIELAB": {"L*": 77, "a*": -1, "b*": 2, "C*": 2}, "sunlight_absorbed_by_an_opaque_piece_percent": 48, "daylight_through_a_10_nm_film_percent": 21, "width_of_hyperbolic_range_eV": 0.0, "absorption_of_a_small_sphere_in_water_um2_per_um3": {"400 to 700 nm": 13, "700 to 1350 nm": 4.7}, "mean_interband_ε2_from_800_to_2500_nm": 30}, "structure": {"cell": {"a": 6.033, "b": 3.554, "c": 10.361, "beta": 90.57}, "sites": [["Ti", "2e", 0.0265, 0.25, 0.1158], ["Ti", "2e", 0.1533, 0.25, 0.4216], ["Ti", "2e", 0.5305, 0.25, 0.2097], ["Ni", "2e", 0.1302, 0.25, 0.703], ["Ni", "2e", 0.5095, 0.25, 0.587], ["Ni", "2e", 0.648, 0.25, 0.956], ["P", "2e", 0.2673, 0.25, 0.9165], ["P", "2e", 0.7386, 0.25, 0.412], ["P", "2e", 0.7677, 0.25, 0.7483]], "relaxed_in": "r²SCAN", "starting_structure": "a calculated one from the Alexandria database"}, "ground_state": {"method": "r²SCAN", "program": "dft", "energy_above_hull_meV_per_atom": 22, "magnetic_order": "none"}, "notes_on_the_results": {"notes": ["The free electrons' plasma energy is 1.74 eV (1.8 along b, 1.8 at 7° from c and 1.6 nearly perpendicular to the bc plane). The plasmon is given for light polarised in the direction in which the crystal conducts best. That polarisation's ε₁ first rises through zero at 0.43 eV, but with an ε₂ of 60 that is too damped to count as a plasmon. The lowest zero that is sharp, or has little loss, is the plasmon at 20.87 eV.", "For light polarised in the direction in which the crystal conducts best, the ε₂ of the transitions between bands is already over 1 at 0.3 eV, the lowest energy that is looked at, so no onset is given. A clear window, in which it stays under 1 just above the plasmon, is looked for only where the plasmon lies under 5 eV.", "At 633 nm, depending on the polarisation, the reflectance runs from 50 to 53%, a contrast of 3 points.", "The absorption of a small sphere of it in water has no strong, clear peak between 0.5 and 5 eV, but rises to 45 μm² per μm³ by 5 eV. The sphere's plasmon needs ε₁ near −3.5 and a small ε₂.", "From 3.09 eV to 4.58 eV, ε₁ is negative for one polarisation and positive for another, and that is the widest of several such stretches. But to count as hyperbolic it has to be larger in size than ε₂ in both, and no such range is 0.05 eV wide. Within that stretch it comes nearest at 3.55 eV, where ε is −1.1 + 13i at 44° from c and 1.1 + 12i along b.", "The remaining notes are on the crystal's structure and ground state.", "The crystal lies 22 meV per atom above another structure of this formula, one from the Materials Project in space group Pnma."]}, "run_times": {"this_property": ["r²SCAN single point with independent-particle optics (18 atoms, 270 k-points, 135-point k-mesh for the optics, 237 bands, k·p interpolation between the k-points): 1.7 min on 16 vCPUs (Intel Xeon)."]}}